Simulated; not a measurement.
{"formula": "ScGa7N8", "space_group": "Cm", "property": "point defect", "of": {"defect": "Ga on N's site", "site": ["N", "2a", 0.6937, 0, 0.0023]}, "method": {"name": "DD-RSH-CAM supercell at one k-point, with the atoms relaxed from where r²SCAN left them after a search in PBEsol, and corrected for its size, with r²SCAN's changes of energy in a larger supercell of 128 atoms", "program": "VASP 6.6.1, with our DFT code for the band gap and the permittivities, and pydefect 0.10.1 for the correction", "known_error": "This sort of defect wasn't checked systematically, but donors' levels deeper than 0.1 eV were 0.4 eV from measured ones on average, and anion vacancies' 0.2 eV; those tests had no larger supercell and no relaxation in the hybrid."}, "notes": ["The remaining notes are on the crystal's structure and ground state.", "The gap in r²SCAN is typically 20 to 30% too narrow, by our tests."], "caution": "Some of these results are doubtful; see the notes after them.", "structure": {"cell": {"a": 10.434, "b": 6.445, "c": 7.64, "beta": 133}, "sites": [["Sc", "2a", 0, 0, 0], ["Ga", "2a", 0.0884, 0, 0.6671], ["Ga", "2a", 0.504, 0, 0.0043], ["Ga", "2a", 0.5812, 0, 0.6645], ["Ga", "4b", 0.2518, 0.2526, 0.5012], ["Ga", "4b", 0.338, 0.248, 0.1709], ["N", "2a", 0.1984, 0, 0.9997], ["N", "2a", 0.2771, 0, 0.6679], ["N", "2a", 0.6937, 0, 0.0023], ["N", "2a", 0.7623, 0, 0.6538], ["N", "4b", 0.027, 0.2599, 0.1763], ["N", "4b", 0.4406, 0.2518, 0.5021]], "relaxed_in": "r²SCAN", "starting_structure": "an ordered model of a disordered alloy, made by putting other elements into a structure from the Materials Project or the Crystallography Open Database and relaxing it with the learned potential PET-OMat"}, "values": {"host_band_gap_eV": 3.76, "stable_charges": [4, 1, 0, -1, -2], "further_charges_may_be_stable": true, "transition_levels": [{"charges": "+4/+1", "above_valence_band_eV": 2.01, "below_conduction_band_eV": 1.75}, {"charges": "+1/0", "above_valence_band_eV": 2.33, "below_conduction_band_eV": 1.43}, {"charges": "0/-1", "above_valence_band_eV": 3.06, "below_conduction_band_eV": 0.71}, {"charges": "-1/-2", "above_valence_band_eV": 3.59, "below_conduction_band_eV": 0.18}]}, "ground_state": {"method": "r²SCAN", "program": "our DFT code", "energy_above_hull_meV_per_atom": 71, "magnetic_order": "none"}, "notes_on_the_results": {"notes": ["Charges from +4 to −2 were calculated, in a supercell of 64 atoms whose images lie 10.0 Å apart. There, at one mean-value k-point, away from Γ, VASP relaxed 157 defect structures with PBEsol, and then, with r²SCAN, the best at each charge that the defect held. A relaxation stops, often at its first step in the second functional, once it is predicted to gain under 4 meV more in the first or 8 meV in the second, and that gain is counted. One that runs out of steps may have up to 50 meV left. The size correction (after Kumagai and Oba) uses a static permittivity of 10.1 to 11.2 by axis. Each of three sites of N had its own search through the charges. The numbers here are for the site N3, on which the defect costs least in r²SCAN, to within 0.05 eV, at a charge of 0. Of the six sites that N has, only three were calculated.", "VASP then relaxed the perfect cell and seven of the defect's structures in DD-RSH-CAM, on the same lattice. The perfect cell's atoms moved by up to 0.01 Å, which gained 0.01 eV, and the defect's structures were given the same moves beforehand. The valence-band top is the perfect cell's highest level, moved by r²SCAN's step from its k-point to the true top, and the gap of 3.8 eV is DD-RSH-CAM's by our DFT code. DD-RSH-CAM's share of exact exchange falls from 100% at short range to 18% at long range, which is the inverse of the crystal's electronic permittivity, and is half way between at 0.3 Å.", "With r²SCAN, VASP also relaxed the states that are stable or nearly so in a larger supercell, of 128 atoms whose images lie 12.3 Å apart, and corrected them likewise. That changed their energies by +0.86 eV at +4, +0.44 eV at +3, +0.22 eV at +2, +0.18 eV at +1, +0.22 eV at 0, +0.19 eV at −1 and +0.32 eV at −2. DD-RSH-CAM wasn't run in that cell, and its energies at those charges are given the same changes. A still larger cell might move a level by up to as much again, either way.", "As the Fermi level rises through the gap, the defect's charge goes from +4 to +1, then 0, then −1, then −2. (+4/+1) lies 2.01 eV above the valence-band top and 1.75 eV below the conduction-band bottom. It takes more than one electron at once (negative U), and there the charge +3 lies 0.22 eV higher and +2 lies 0.12 eV higher. (+1/0) lies 2.33 eV above the valence-band top and 1.43 eV below the conduction-band bottom. (0/−1) lies 3.06 eV above the valence-band top and 0.71 eV below the conduction-band bottom. (−1/−2) lies 3.59 eV above the valence-band top and 0.18 eV below the conduction-band bottom.", "Counting from the valence-band top, the study from r²SCAN's energies, in HSE06's gap of 3.4 eV, has (+4/+1) at 1.40 eV; (+1/0) at 1.92 eV; (0/−1) at 2.59 eV; (−1/−2) at 3.15 eV. That puts (+4/+1) 1.99 eV, (+1/0) 1.46 eV, (0/−1) 0.79 eV and (−1/−2) 0.23 eV below HSE06's conduction-band bottom.", "At a charge of −2, it has 4 Ga at 2.26 Å and 1 Sc at 2.84 Å, where N had 4 Ga at 1.98 Å. At a charge of −1, with one unpaired electron and 55% of the atoms' spin on three Ga, it has 4 Ga at 2.25 to 2.32 Å and 1 Sc at 2.95 Å, where N had 4 Ga at 1.98 Å. At a charge of 0, with two unpaired electrons and 30% of the atoms' spin on one Ga, it has 4 Ga at 2.29 to 2.36 Å and 1 Sc at 3.05 Å, where N had 4 Ga at 1.98 Å and 1 Sc at 3.21 Å. At a charge of +1, with one unpaired electron and 49% of the atoms' spin on two Ga, it has 4 Ga at 2.30 to 2.48 Å and 1 Sc at 3.15 Å, where N had 4 Ga at 1.98 Å and 1 Sc at 3.21 Å. At a charge of +4, it has 3 N at 2.10 to 2.25 Å, where N had 4 Ga at 1.98 Å (of which 4 Ga are now 2.58 to 3.05 Å away), and lies 1.3 Å off the site, and one Ga atom has moved 1.5 Å away from the defect's site.", "At a charge of +2 it can rearrange, but the best such structure that was found misses being stable by 0.12 eV where it comes nearest: it has 4 Ga at 2.38 to 2.59 Å, where N had 4 Ga at 1.98 Å, and lies 0.3 Å off the site, and one Ga atom has moved 0.9 Å away from the defect's site.", "The defect's own relaxation in DD-RSH-CAM gained 0.03 eV at +4, 0.04 eV at +3, 0.05 eV at +2, 0.05 eV at +1, 0.03 eV at 0, 0.03 eV at −1 and 0.02 eV at −2.", "The following capture's numbers are only for information, and aren't settled, since one of its two states isn't counted as stable. At a charge of +1 the defect can capture a hole from the valence-band top, which frees 1.89 eV. The atoms then move, by 5.6 amu^½ Å in mass-weighted distance, and give 0.59 eV to phonons, so the emission peaks at 1.30 eV. Of that relaxation, 0.22 eV is the correction for the cell's size, mostly for the ions' polarisation beyond it. The motion and its forces are only those within the cell. By the forces that set off that motion, the phonons' mean energy is 54 meV, and so the Huang–Rhys factor is 11. That makes the band 0.42 eV wide at half its height in the cold, and 0.48 eV at 300 K. The two states' parabolas cross 0.71 eV up, which is the classical barrier to capture without light. Any error in DD-RSH-CAM's gap passes into these energies. This capture is at the level (+2/+1), 1.89 eV above the valence-band top and 1.87 eV below the conduction-band bottom. That isn't among the levels above, since the state at a charge of +2 misses being stable by 0.12 eV where it comes nearest. In that state, it has 4 Ga at 2.38 to 2.59 Å, where N had 4 Ga at 1.98 Å, and lies 0.3 Å off the site, and one Ga atom has moved 0.9 Å away from the defect's site.", "That near the conduction-band bottom, and at so high a charge, (−1/−2) may not lie in the gap at all, given the error of the correction for the cell's size.", "The levels on the other sites are only for information, and are from r²SCAN's energies in the first supercell, counted from HSE06's valence-band top. On N5 it costs 0.20 eV less in mid-gap, and has (+4/+2) at 1.68 eV; (+2/+1) at 1.91 eV; (+1/0) at 2.32 eV. On N4 it costs 0.23 eV less in mid-gap, and has (+4/+2) at 1.74 eV; (+2/+1) at 2.04 eV; (+1/0) at 2.42 eV.", "No charge more positive than +4 was calculated, though it may reach one, so a level may be missing. Each charge's spin was chosen in PBEsol, at a k-point that splits degenerate levels, so a higher one may be the true one. Only the nearest neighbours are listed, so longer bonds may be left out. An element's sites are numbered in the order in which the structure lists them."]}, "run_times": {"this_property": ["Our DFT code, r²SCAN DFPT permittivity and Born charges with their ground state (16 atoms, 96 k-points, further k-points of its own for the field's response): 75 s on 4 vCPUs (AMD EPYC 9R45).", "Our DFT code, RPA@r²SCAN dielectric matrix at one q-point with its ground state (16 atoms, 3 k-points, 784 empty bands, 150 eV screening cutoff): 13 s on 16 vCPUs (AMD EPYC).", "Our DFT code, DD-RSH-CAM single point (16 atoms, 45 k-points): 45 s on 16 vCPUs (AMD EPYC).", "Our DFT code, DD-RSH-CAM's screened stand-in single point with band energies (16 atoms, 45 k-points, bands at 5 k-points): 69 s on 16 vCPUs (AMD EPYC).", "Our DFT code, r²SCAN single point (16 atoms, 45 k-points): 11 s on 4 vCPUs (Intel Xeon 6975P-C).", "Our DFT code, HSE06 single point with band energies (16 atoms, 45 k-points, bands at 5 k-points): 92 s on 16 vCPUs (AMD EPYC).", "Our DFT code, r²SCAN single point with band energies (16 atoms, 100 k-points, bands at 4 k-points): 21 s on 4 vCPUs (AMD EPYC).", "Our DFT code, r²SCAN DFPT Γ-point phonons, permittivity and Born charges with their ground state (16 atoms, 96 k-points, further k-points of its own for the field's response): 2.6 min on 4 vCPUs (AMD EPYC 9R45).", "pydefect, finite-size charge corrections, 146 runs: 1 to 4 s each on 4 vCPUs, summing to 5.9 min.", "Its runs, timed or not, include those on the perfect crystal, and the semilocal search for the defect's structures."]}}